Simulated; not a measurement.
{"material": "amorphous SiO₂/largely crystalline HfO₂ with an oxide layer of 75% Ba and 25% Y", "family": "dipole layers between amorphous silica and largely crystalline hafnia", "design": {"dopant": "Ba", "codopant": "Y", "share": 25}, "added_cations_1e14_per_cm2": {"Ba": 5.44, "Y": 1.81}, "method": "Learned potentials made this structure. NEP89 quenched the two films, and PET-MAD relaxed them, and then, with every mass set to 25 u, melted the middle of the stack at 5000 K, held it at 3200 K for 4.5 ps, cooled it to 1400 K in 9 ps and then to 100 K, and relaxed it. r²SCAN at 500 eV (PAW, Γ point, dipole correction) then relaxed it for up to 12 steps, towards 0.12 eV/Å. Atoms tagged 0 stayed where the potentials put them, and those tagged 2 moved as one body. The undoped stacks' and crystalline oxides' values were calculated beforehand in the DFT code, with the same PAW files. A threshold shift is the vacuum step of a blank, which is the same stack with a layer of HfO₂, less this stack's.", "check_against_measurements": "This method missed its check: for six elements, differences between mean shifts were 0.32 V off, where 0.25 was allowed and predicting no change gives 0.44. That supports a large change's direction, and not its size. The other quantities are unchecked. No measured shift was compared for Ba. Measured with Y alone, in other stacks: −0.14 V for 0.1 nm of its oxide, and −0.22 V for 0.7 nm (Zheng et al., IEEE Transactions on Electron Devices, 2022).", "limits": "There is no silicon channel, gate metal or fixed charge, and the layer was put at the interface by hand. The potentials have no explicit long-range electrostatics. PET-MAD's energies favour large dipoles more than r²SCAN's do, so it probably exaggerates differences between layers. The slab's free faces can set its gap. The melt's height is fixed by an assumed volume for each oxide, which the added thickness mostly repeats.", "note": "This is one small glass. Its step scatters from glass to glass by 0.6 to 1.2 V, depending on the layer, so only the mean of many is a prediction. A state's shares are as the DFT code divides it among the atoms, and another division would give other shares.", "zero_of_the_shifts": "The blank only adds HfO₂ to HfO₂, which should shift nothing, yet its vacuum step lies 0.26 ± 0.05 V from that of the stack with no layer, for an unknown cause. So the zero of these shifts is unsure by about that much, and those from the blank were mostly more negative than the measured ones.", "threshold_shift_of_all_cells_V": {"mean": -1.22, "standard_error": 0.086, "cells": 128, "mean_from_the_stack_with_no_layer": -0.955}, "r2SCAN": {"vacuum_step_hafnia_less_silica_eV": 2.627, "slab_gap_eV": 1.703, "highest_filled_state_shares": {"O": 0.95, "Si": 0.0, "Hf": 0.04, "Ba": 0.0, "Y": 0.0}, "lowest_empty_state_shares": {"O": 0.7, "Si": 0.27, "Hf": 0.0, "Ba": 0.03, "Y": 0.01}, "threshold_shift_V": -4.127, "largest_force_left_eV_per_angstrom": 0.506, "dopants": {"Ba": {"effective_coordination_number": 4.32, "oxygen_bond_angstrom": 2.574, "share_of_its_oxygens_on_Si": 0.38, "share_of_its_oxygens_on_Hf": 0.62}, "Y": {"effective_coordination_number": 4.42, "oxygen_bond_angstrom": 2.184, "share_of_its_oxygens_on_Si": 0.7, "share_of_its_oxygens_on_Hf": 0.3}}, "Si_O_Si_bridges": 44, "oxygens_on_one_Si": 8, "O_O_bonds": 0}, "structure_from_the_learned_potentials": {"cell_angstrom": [10.5, 10.5, 30.0], "elements": "O Si O O O O Si O O O Si O O O Si O O Si O Si O Si O O O Si O Si Si O Si Si O O O O Si O O O O O Si O O O O O Si Si Si Si O O O O O O O O Si O O Si Si Si O O Si O Si O O Hf O Hf Hf Hf Hf O Hf O Hf Hf O O Hf O Hf O Hf O Hf O O Hf O O O Hf O Hf O O O O O O O O O O Hf O O O O O O O O O O O Hf Hf Hf O Hf O O Hf O O O O Hf O Hf O Hf O O O O O O O O Ba Ba O O O Y Ba Ba Ba Y O Ba", "tags": "01010000100110100100010101110100001000111101111011010101101111101001001111221122122112121211222211111221222112212122211112221221111212111222212111111111111111111", "positions_angstrom": [[2.121, 7.28, 5.347], [5.849, 8.659, 10.032], [10.264, 1.556, 8.082], [6.471, 2.595, 15.572], [2.691, 8.242, 7.836], [8.355, 8.876, 6.902], [4.831, 10.38, 6.231], [0.05, 10.174, 6.121], [3.752, 1.072, 12.217], [6.27, 8.581, 8.469], [0.687, 0.964, 6.858], [5.946, 5.363, 11.399], [1.294, 2.555, 10.165], [10.127, 7.461, 5.718], [1.733, 7.849, 11.631], [0.096, 8.623, 8.134], [5.405, 4.219, 6.497], [4.92, 5.845, 10.245], [1.073, 3.748, 7.687], [0.381, 2.865, 8.841], [3.674, 9.359, 5.652], [0.287, 3.479, 11.095], [3.021, 3.514, 5.824], [8.451, 1.078, 11.261], [0.8, 4.905, 5.363], [3.948, 2.389, 13.208], [3.5, 2.027, 14.637], [6.78, 2.927, 14.068], [0.868, 6.426, 5.931], [5.629, 2.414, 12.972], [1.425, 3.586, 6.112], [3.498, 0.993, 8.453], [4.831, 1.484, 5.757], [4.603, 10.494, 7.823], [7.152, 8.843, 10.921], [6.742, 6.724, 6.74], [9.913, 8.779, 6.672], [4.023, 2.496, 8.055], [2.918, 0.631, 9.877], [3.475, 5.172, 10.47], [6.42, 7.059, 13.444], [8.443, 5.793, 12.123], [6.857, 8.356, 6.984], [4.816, 7.463, 10.351], [2.509, 6.623, 12.381], [9.822, 3.785, 9.77], [6.237, 9.863, 13.712], [1.055, 6.288, 7.549], [6.983, 8.468, 14.12], [6.977, 5.711, 12.66], [1.317, 7.613, 8.439], [10.112, 9.094, 13.544], [0.813, 2.128, 5.708], [0.267, 8.272, 12.204], [2.126, 0.716, 7.601], [8.086, 2.012, 13.629], [2.672, 9.166, 11.689], [6.137, 9.443, 5.988], [10.25, 2.73, 12.395], [1.384, 7.42, 10.052], [3.498, 10.418, 11.16], [1.056, 4.794, 11.581], [6.844, 4.538, 13.817], [5.452, 5.758, 7.11], [9.252, 1.468, 12.579], [3.242, 7.932, 6.319], [4.287, 6.706, 6.503], [4.991, 9.988, 10.583], [4.372, 2.923, 6.512], [5.309, 5.519, 8.717], [2.63, 5.058, 11.846], [10.052, 0.2, 13.18], [6.173, 1.7, 18.901], [7.878, 5.748, 19.202], [2.625, 3.383, 22.632], [4.376, 4.797, 23.118], [4.365, 5.793, 19.518], [9.615, 3.07, 20.567], [4.375, 10.045, 23.131], [6.13, 5.909, 22.838], [6.134, 8.388, 20.48], [9.624, 3.38, 22.636], [0.875, 4.795, 23.118], [2.582, 8.354, 20.489], [2.872, 4.364, 19.02], [2.625, 0.657, 22.835], [9.716, 8.298, 20.53], [4.374, 8.671, 24.603], [0.863, 0.548, 19.188], [7.871, 3.422, 24.59], [4.43, 0.52, 19.249], [7.881, 7.269, 20.604], [9.626, 2.129, 24.22], [2.624, 8.631, 22.648], [4.372, 3.425, 24.589], [0.876, 10.043, 23.131], [9.473, 4.384, 19.085], [7.799, 4.544, 20.983], [2.682, 1.674, 19.057], [0.922, 5.615, 19.044], [4.356, 0.45, 17.17], [7.877, 4.795, 23.121], [0.875, 6.229, 24.649], [5.986, 6.956, 18.873], [4.376, 0.986, 24.648], [6.122, 3.385, 22.634], [6.123, 8.633, 22.648], [0.918, 4.504, 20.87], [7.997, 5.69, 17.146], [0.876, 0.985, 24.65], [0.878, 3.424, 24.588], [9.587, 1.725, 18.981], [2.626, 7.376, 24.227], [4.406, 4.524, 21.066], [7.881, 6.229, 24.651], [9.625, 0.652, 22.84], [6.127, 0.658, 22.837], [2.562, 9.648, 18.944], [0.872, 1.982, 20.728], [7.854, 9.767, 20.973], [0.898, 9.753, 20.99], [9.627, 5.907, 22.833], [9.624, 8.629, 22.646], [4.375, 6.23, 24.647], [6.157, 3.112, 20.478], [7.874, 10.043, 23.133], [6.126, 2.133, 24.218], [9.728, 6.917, 18.899], [2.65, 3.068, 20.558], [6.024, 4.485, 18.954], [4.444, 2.01, 20.754], [2.626, 2.134, 24.217], [4.385, 9.777, 20.936], [2.624, 5.91, 22.833], [4.361, 7.264, 20.869], [9.686, 9.642, 19.033], [7.885, 0.499, 19.255], [7.876, 0.984, 24.653], [9.627, 7.376, 24.227], [0.876, 8.671, 24.603], [6.127, 7.378, 24.229], [0.93, 7.214, 20.701], [7.871, 8.669, 24.604], [8.028, 0.334, 17.183], [2.7, 6.881, 18.862], [7.86, 1.99, 20.77], [6.154, 9.682, 18.955], [0.848, 4.793, 17.254], [0.976, 0.818, 17.177], [9.291, 3.2, 16.867], [2.582, 2.884, 16.84], [3.305, 3.838, 12.684], [0.443, 8.781, 14.827], [6.743, 8.421, 15.702], [6.573, 0.417, 11.928], [5.914, 5.903, 16.304], [2.442, 9.557, 16.345], [9.028, 7.135, 10.312], [6.215, 0.376, 16.228], [8.559, 8.581, 13.66], [9.172, 8.36, 16.841]]}, "structure_after_r2SCAN": {"cell_angstrom": [10.5, 10.5, 30.0], "elements": "O Si O O O O Si O O O Si O O O Si O O Si O Si O Si O O O Si O Si Si O Si Si O O O O Si O O O O O Si O O O O O Si Si Si Si O O O O O O O O Si O O Si Si Si O O Si O Si O O Hf O Hf Hf Hf Hf O Hf O Hf Hf O O Hf O Hf O Hf O Hf O O Hf O O O Hf O Hf O O O O O O O O O O Hf O O O O O O O O O O O Hf Hf Hf O Hf O O Hf O O O O Hf O Hf O Hf O O O O O O O O Ba Ba O O O Y Ba Ba Ba Y O Ba", "tags": "01010000100110100100010101110100001000111101111011010101101111101001001111221122122112121211222211111221222112212122211112221221111212111222212111111111111111111", "positions_angstrom": [[2.121, 7.28, 5.347], [5.911, 8.616, 10.06], [10.264, 1.556, 8.082], [6.844, 2.378, 15.62], [2.691, 8.242, 7.836], [8.355, 8.876, 6.902], [4.831, 10.38, 6.231], [0.05, 10.174, 6.121], [3.635, 0.989, 12.428], [6.27, 8.581, 8.469], [0.687, 0.964, 6.858], [5.959, 5.108, 11.346], [1.38, 2.54, 10.092], [10.127, 7.461, 5.718], [1.978, 7.799, 11.63], [0.096, 8.623, 8.134], [5.405, 4.219, 6.497], [4.967, 5.764, 10.263], [1.073, 3.748, 7.687], [0.381, 2.865, 8.841], [3.674, 9.359, 5.652], [0.354, 3.34, 11.131], [3.021, 3.514, 5.824], [8.931, 0.367, 11.468], [0.8, 4.905, 5.363], [4.107, 2.341, 13.278], [3.818, 2.368, 14.796], [6.955, 2.647, 14.069], [0.868, 6.426, 5.931], [5.769, 2.086, 13.017], [1.425, 3.586, 6.112], [3.498, 0.993, 8.453], [4.831, 1.484, 5.757], [4.603, 10.494, 7.823], [7.259, 8.735, 10.868], [6.742, 6.724, 6.74], [9.913, 8.779, 6.672], [4.023, 2.496, 8.055], [3.11, 0.665, 9.937], [3.485, 5.133, 10.399], [6.83, 6.793, 13.111], [8.564, 5.114, 11.86], [6.857, 8.356, 6.984], [4.922, 7.391, 10.414], [2.673, 6.507, 12.343], [9.83, 3.658, 9.841], [6.582, 9.384, 13.838], [1.055, 6.288, 7.549], [7.365, 7.986, 14.148], [7.137, 5.308, 12.515], [1.317, 7.613, 8.439], [10.444, 8.886, 13.805], [0.813, 2.128, 5.708], [0.631, 8.264, 12.375], [2.126, 0.716, 7.601], [8.209, 1.725, 13.467], [2.913, 9.092, 11.616], [6.137, 9.443, 5.988], [10.46, 2.421, 12.373], [1.461, 7.434, 10.059], [3.656, 10.438, 11.242], [1.135, 4.645, 11.661], [6.938, 4.242, 13.758], [5.452, 5.758, 7.11], [9.571, 1.107, 12.713], [3.242, 7.932, 6.319], [4.287, 6.706, 6.503], [5.164, 9.987, 10.715], [4.372, 2.923, 6.512], [5.309, 5.519, 8.717], [2.726, 4.93, 11.815], [10.365, 0.045, 13.651], [6.534, 1.081, 18.963], [8.244, 5.062, 19.537], [3.001, 2.633, 22.953], [4.751, 4.047, 23.439], [4.732, 5.079, 19.816], [9.987, 2.352, 20.883], [4.75, 9.294, 23.452], [6.505, 5.159, 23.159], [6.5, 7.683, 20.824], [10.0, 2.629, 22.957], [1.25, 4.045, 23.439], [2.959, 7.608, 20.85], [3.22, 3.658, 19.324], [3.0, -0.093, 23.156], [10.065, 7.587, 20.853], [4.75, 7.92, 24.924], [1.217, -0.178, 19.534], [8.247, 2.672, 24.912], [4.728, -0.238, 19.582], [8.239, 6.544, 20.937], [10.002, 1.378, 24.541], [3.0, 7.881, 22.969], [4.747, 2.675, 24.91], [1.252, 9.293, 23.452], [9.878, 3.724, 19.43], [8.164, 3.807, 21.276], [3.009, 0.968, 19.388], [1.278, 4.928, 19.387], [4.615, -0.254, 17.431], [8.253, 4.045, 23.442], [1.25, 5.479, 24.97], [6.352, 6.292, 19.164], [4.751, 0.236, 24.969], [6.498, 2.635, 22.955], [6.498, 7.882, 22.969], [1.3, 3.763, 21.18], [8.353, 4.949, 17.472], [1.251, 0.235, 24.971], [1.254, 2.674, 24.91], [9.986, 1.053, 19.251], [3.001, 6.626, 24.548], [4.777, 3.777, 21.357], [8.256, 5.479, 24.973], [10.0, -0.098, 23.161], [6.503, -0.093, 23.159], [2.993, 8.943, 19.327], [1.225, 1.255, 21.071], [8.25, 9.034, 21.283], [1.261, 9.002, 21.28], [10.002, 5.157, 23.155], [9.999, 7.878, 22.968], [4.751, 5.48, 24.968], [6.519, 2.429, 20.789], [8.249, 9.292, 23.454], [6.501, 1.383, 24.54], [10.08, 6.252, 19.19], [3.012, 2.358, 20.881], [6.392, 3.806, 19.266], [4.857, 1.259, 20.995], [3.002, 1.384, 24.538], [4.736, 9.03, 21.27], [3.0, 5.159, 23.154], [4.735, 6.511, 21.187], [10.006, 8.96, 19.357], [8.293, -0.233, 19.56], [8.251, 0.234, 24.974], [10.002, 6.625, 24.548], [1.251, 7.92, 24.924], [6.503, 6.628, 24.55], [1.292, 6.466, 21.002], [8.246, 7.919, 24.926], [8.342, -0.381, 17.449], [3.073, 6.202, 19.146], [8.188, 1.257, 20.997], [6.504, 9.064, 19.358], [1.214, 4.166, 17.542], [1.382, -0.097, 17.517], [9.686, 2.731, 17.171], [2.826, 2.115, 17.149], [3.503, 3.722, 12.553], [0.698, 8.372, 15.061], [7.266, 7.483, 15.642], [6.926, 0.061, 12.161], [6.285, 5.26, 16.599], [2.831, 8.574, 16.846], [9.233, 7.244, 10.913], [6.525, 0.484, 16.912], [8.925, 8.28, 13.571], [9.468, 7.77, 17.112]]}, "run_times": ["melt and quench of 2 cells with the learned potential PET-MAD, 64 runs (161 atoms): 1,936 to 6,638 s each on 4 vCPUs (AMD EPYC, Intel Xeon).", "r²SCAN relaxation, 128 runs (161 atoms): 107 to 960 s each on 16 vCPUs (AMD EPYC, Intel Xeon).", "HSE06 single point, 4 runs (161 atoms): 423 to 945 s each on 16 vCPUs (AMD EPYC, Intel Xeon)."]}